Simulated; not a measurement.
{"formula": "MgC20N2F28", "space_group": "P-1", "property": "band gap", "method": {"name": "HSE06, without phonons or spin–orbit coupling, but for the values that name the coupling", "program": "dft", "known_error": "In our tests on crystals of molecules or rare-gas atoms, HSE06's gap was 2 to 4.6 eV narrower than our G₀W₀'s and 3.8 narrower than one measured band gap, though 0.3 above one edge of absorption."}, "notes": ["Coordinates of k are in the reciprocal axes of the conventional cell."], "values": {"band_gap_eV": 5.06, "gap_type": "indirect", "valence_top_at": "zone-boundary point k = (0, 0, 0.5)", "conduction_bottom_at": "Γ", "least_direct_gap_eV": 5.09, "least_direct_gap_at": "Γ", "band_gap_with_spin_orbit_eV": 5.06}, "structure": {"cell": {"a": 6.591, "b": 9.763, "c": 10.278, "alpha": 63.59, "beta": 87.55, "gamma": 75.67}, "sites": [["Mg", "1a", 0, 0, 0], ["C", "2i", 0.1168, 0.839, 0.2966], ["C", "2i", 0.1262, 0.13, 0.693], ["C", "2i", 0.1812, 0.9954, 0.2631], ["C", "2i", 0.2281, 0.7107, 0.4467], ["C", "2i", 0.2805, 0.5257, 0.2299], ["C", "2i", 0.3124, 0.6774, 0.1794], ["C", "2i", 0.3471, 0.4241, 0.8939], ["C", "2i", 0.3838, 0.5727, 0.8404], ["C", "2i", 0.4302, 0.4022, 0.2221], ["C", "2i", 0.5034, 0.6968, 0.1177], ["N", "2i", 0.1578, 0.8073, 0.1736], ["F", "2i", 0.1038, 0.1045, 0.1207], ["F", "2i", 0.1013, 0.4964, 0.2862], ["F", "2i", 0.1053, 0.0653, 0.3455], ["F", "2i", 0.1925, 0.256, 0.6662], ["F", "2i", 0.1688, 0.5773, 0.491], ["F", "2i", 0.1716, 0.3983, 0.9588], ["F", "2i", 0.1825, 0.763, 0.548], ["F", "2i", 0.2037, 0.0736, 0.6008], ["F", "2i", 0.2175, 0.0149, 0.8312], ["F", "2i", 0.2426, 0.6902, 0.8514], ["F", "2i", 0.3953, 0.259, 0.2727], ["F", "2i", 0.3873, 0.9737, 0.2651], ["F", "2i", 0.4367, 0.6762, 0.4418], ["F", "2i", 0.4572, 0.1607, 0.9361]], "relaxed_in": "r²SCAN+rVV10", "starting_structure": "a measured one from the Crystallography Open Database"}, "ground_state": {"method": "r²SCAN+rVV10", "program": "dft", "energy_above_hull_meV_per_atom": 309, "band_gap_eV": 4.0, "magnetic_order": "none"}, "notes_on_the_results": {"notes": ["Spin–orbit coupling doesn't change the gap in r²SCAN on this structure, and so is taken not to change HSE06's.", "The remaining notes are on the crystal's structure and ground state.", "Its volume ends 5% smaller than in the measured structure from which it began. The calculation leaves out thermal and zero-point expansion."]}, "run_times": {"this_property": ["HSE06 single point with band energies (51 atoms, 12 k-points, bands at 6 k-points): 45 s on 16 vCPUs (Intel Xeon 6975P-C).", "r²SCAN single point, 2 runs (51 atoms): 38 s (24 k-points) and 2.2 min (80 k-points) on 4 vCPUs (Intel Xeon 6975P-C).", "r²SCAN single point with band energies (51 atoms, 24 k-points, bands at 52 k-points): 93 s on 4 vCPUs (Intel Xeon Platinum 8259CL).", "r²SCAN single point with band energies (51 atoms, 24 k-points, bands at 14 k-points): 3 s on one H100 GPU.", "r²SCAN+SOC single point with band energies (51 atoms, 24 k-points, with a search for the band edges over many further k-points): 50 s on 16 vCPUs (Intel Xeon).", "Together these used 43 vCPU-minutes and 3 s of an H100.", "Of these, the runs added for a study of the band edges with spin–orbit coupling (methods run: r²SCAN, r²SCAN+SOC) used 31 vCPU-minutes and 3 s of an H100.", "A calculation may also rest on runs that weren't added for it."]}}